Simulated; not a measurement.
{"formula": "K3Fe2Cl9", "space_group": "P-3m1", "property": "altermagnetism and spin splitting", "method": {"name": "r²SCAN+U+rVV10 (U = 2.5 eV on Fe)", "program": "dft", "known_error": "Its classing of a given order agreed with a second analysis for all 137 antiferromagnets in our tests, so it is as sure as the calculated order and structure."}, "notes": ["The remaining notes are on the crystal's structure and ground state.", "In our tests on five chlorides and bromides, the gap in r²SCAN with a U was up to 1.5 eV too narrow.", "r²SCAN+U+rVV10 can choose the wrong magnetic order, or give one to a crystal that really has none."], "structure": {"cell": {"a": 6.837, "c": 8.457}, "sites": [["K", "1a", 0, 0, 0], ["K", "2d", "1/3", "2/3", 0.344], ["Fe", "2d", "1/3", "2/3", 0.8145], ["Cl", "3e", 0.5, 0, 0], ["Cl", "6i", 0.1689, 0.8311, 0.6748]], "relaxed_in": "r²SCAN+U+rVV10 (U = 2.5 eV on Fe)", "starting_structure": "a calculated one from the Alexandria database"}, "values": {"is_altermagnet": false, "largest_spin_moment_within_a_sphere_μB": 3.96}, "ground_state": {"method": "r²SCAN+U+rVV10", "program": "dft", "energy_above_hull_meV_per_atom": 2, "magnetic_order": "antiferromagnetic"}, "notes_on_the_results": {"notes": ["In the calculated order, spins are opposed in all of the Fe–Fe pairs at 5.04 Å and in all at 6.62 Å. The real crystal's pattern can be another.", "It isn't an altermagnet, since an inversion takes one spin's atoms to the other's, which makes the two spins' bands the same at every k-point. None of the orders that were searched is one."]}}